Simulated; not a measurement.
{"formula": "Ag(O2)2F", "space_group": "C2/m", "property": "dielectric response", "method": {"name": "r²SCAN+rVV10 finite displacements for the vibrations and the Born charges, by forces and Berry phases, and HSE06 perturbation theory for the electronic permittivity, at 0 K, in its magnetic order and averaged over that order's domains", "program": "dft", "known_error": "In our tests of this method on magnetic insulators in which HSE06 gave a value, most of them with a U, the electronic permittivity was typically 5% from the measured one (12 crystals, whose mean errors reached 10%), and the static one typically 7% (15, many measured at room temperature, whose mean errors reached 21%), but no tested crystal was made of layers or chains."}, "notes": ["Perturbation theory here doesn't take r²SCAN with spin, so the electronic permittivity is HSE06's, on the same structure.", "The indices and the reflectance, at normal incidence, hold well below the gap and above the vibrations, and the polarisability is by Clausius and Mossotti's relation. A single permittivity is a mean over directions, and the single index and the reflectance follow from the mean electronic permittivity. The principal indices are listed lowest first, and the birefringence is their spread.", "Tensors have x along a and y in the plane of a and b, and a Born tensor is that of the atom at its site's listed position, with a row for each direction of the field.", "The listed frequencies are harmonic, at Γ and transverse, with each degenerate set given once. Stability away from Γ wasn't calculated.", "The remaining notes are on the crystal's structure and ground state.", "Where the moments lie on non-metals, the gap in r²SCAN+rVV10 can be far narrower than a hybrid functional's.", "r²SCAN+rVV10 can choose the wrong magnetic order, or give one to a crystal that really has none."], "caution": "Some of these results are doubtful; see the notes after them.", "structure": {"cell": {"a": 4.911, "b": 8.453, "c": 4.125, "beta": 104.34}, "sites": [["Ag", "2a", 0, 0, 0], ["O", "8j", 0.027, 0.3312, 0.6513], ["F", "2c", 0, 0, 0.5]], "relaxed_in": "r²SCAN+rVV10", "starting_structure": "a calculated one from the Alexandria database"}, "values": {"static_permittivity": 3.99, "electronic_permittivity": 2.89, "ionic_permittivity": 1.1, "refractive_index": 1.7, "principal_refractive_indices": [1.619, 1.631, 1.837], "birefringence": 0.219, "reflectance_below_the_gap": 0.067, "electronic_polarisability_Å3_per_formula_unit": 7.64, "static_permittivity_tensor": [[4.35, 0, 0.37], [0, 4.05, 0], [0.37, 0, 3.57]], "electronic_permittivity_tensor": [[2.73, 0, 0.27], [0, 2.66, 0], [0.27, 0, 3.27]], "born_charges_e": [{"site": "Ag", "mean": 0.89, "tensor": [[0.64, 0, -0.32], [0, 0.57, 0], [-0.25, 0, 1.46]]}, {"site": "O", "mean": 0.02, "tensor": [[0.04, -0.04, 0], [-0.03, 0.03, 0.16], [0.02, -0.02, -0.02]]}, {"site": "F", "mean": -0.96, "tensor": [[-0.79, 0, 0.33], [0, -0.7, 0], [0.15, 0, -1.38]]}], "infrared_active_frequencies_cm-1": [41, 58, 81, 173, 189, 229, 235, 563, 1488], "permittivity_that_each_adds": [0.29, 0.33, 0.11, 0.16, 0.13, 0.0, 0.0, 0.08, 0.0], "other_optical_frequencies_cm-1": [97, 128, 131, 226, 237, 1552], "highest_polar_longitudinal_frequency_cm-1": 1488}, "ground_state": {"method": "r²SCAN+rVV10", "program": "dft", "energy_above_hull_meV_per_atom": 67, "magnetic_order": "antiferromagnetic"}, "notes_on_the_results": {"notes": ["Of the 1.10 that the ions add to the mean permittivity, 0.33 comes from the vibration at 58 cm⁻¹ (kinetic energy 46% O, 43% Ag and 10% F), 0.29 from that at 41 cm⁻¹ (56% O, 33% Ag and 11% F) and 0.16 from that at 173 cm⁻¹ (77% F and 23% O). The polar vibrations' mean frequency, weighted by what each adds and taken over inverse squares, is 61 cm⁻¹.", "The lowest optical vibration's kinetic energy is 56% O, 33% Ag and 11% F, and the highest one's 100% O.", "Where the gap without exact exchange is narrow or closed, as it is here, HSE06's electronic permittivity can be far off.", "The structure's symmetry forbids piezoelectricity.", "A comparison in PBEsol, without dispersion forces, on the crystal relaxed again, gave no result. In PBEsol the crystal has no gap, so it screens a steady field completely. That relaxation, and any run in PBEsol with phonons or Berry phases, count in this record's times, but not in its values.", "The remaining notes are on the crystal's structure and ground state.", "The crystal's relaxation began in space group P-1 with 6 atoms in the primitive cell, and ended within 0.03 Å of the higher symmetry of space group C2/m."]}, "run_times": {"this_property": ["r²SCAN+rVV10 finite-difference Γ-point phonons with their ground state, 2 runs (6 atoms, spin-polarised): 2.6 min (324 k-points) and 7.6 min (1,080 k-points) on 16 vCPUs (Intel Xeon).", "r²SCAN+rVV10 single point with Berry-phase polarisation, 19 runs (6 atoms, 576 k-points, spin-polarised): 12 to 24 s each on 16 vCPUs (Intel Xeon), summing to 5.7 min.", "HSE06 single point (6 atoms, 120 k-points, spin-polarised): 24 s on 16 vCPUs (Intel Xeon).", "HSE06 DFPT permittivity and Born charges with their ground state (6 atoms, 120 k-points, further k-points of its own for the field's response, spin-polarised): 3.4 min on 16 vCPUs (Intel Xeon).", "PBEsol single point (6 atoms, 120 k-points, spin-polarised): 10 s on 4 vCPUs (Intel Xeon).", "PBEsol relaxation, 6 runs (6 atoms): from 12 s (576 k-points, 6 steps) to 31 s (240 k-points, spin-polarised, 25 steps) on 16 vCPUs (Intel Xeon), summing to 2.2 min.", "PBEsol relaxation (6 atoms, 280 k-points, 7 steps): 20 s on 4 vCPUs (Intel Xeon).", "PBEsol single point with band energies, 3 runs (6 atoms, 650 k-points): from 5 s (bands at 1,579 k-points) to 15 s (bands at 2,890 k-points) on 16 vCPUs, summing to 31 s.", "PBEsol single point with band energies (6 atoms, 650 k-points, bands at 53 k-points): 14 s on 4 vCPUs (Intel Xeon).", "Together these used 6.0 vCPU-hours."]}}